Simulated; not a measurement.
{"formula": "Cs2KNaSe2", "space_group": "Ibam", "property": "spin–orbit splittings at the band edges", "method": {"name": "r²SCAN with spin–orbit coupling", "program": "dft", "known_error": "In our tests on 11 semiconductors with no atom heavier than tellurium, r²SCAN's split-off energies were typically 5% under the measured ones (in Carrier and Wei, arXiv:cond-mat/0403409), while its gaps are usually too narrow, and its spin splittings have had only one test against measurement (Sakano et al., arXiv:1205.3005)."}, "notes": ["The bands, and so the gap, were made self-consistent with spin–orbit coupling, with no atom moved.", "The crystal has an inversion, which with time reversal keeps every level twofold, so no band's spins are split.", "Coordinates of k are in the reciprocal axes of the conventional cell.", "The remaining notes are on the crystal's structure and ground state.", "The gap in r²SCAN+rVV10 is typically 20 to 30% too narrow, by our tests."], "structure": {"cell": {"a": 7.313, "b": 16.366, "c": 7.18}, "sites": [["Cs", "8j", 0.2473, 0.3234, 0], ["K", "4a", 0, 0, 0.25], ["Na", "4b", 0.5, 0, 0.25], ["Se", "8j", 0.2251, 0.6048, 0]], "relaxed_in": "r²SCAN+rVV10", "starting_structure": "a calculated one from the Alexandria database"}, "values": {"r²SCAN_gap_without_the_coupling_eV": 2.75, "r²SCAN_gap_with_the_coupling_eV": 2.65, "valence_top_at": "zone-boundary point k = (0, 1, 0)", "conduction_bottom_at": "Γ", "valence_spin_splitting_meV": 0, "valence_spin_splitting_coefficient_α_eV_Å": 0, "conduction_spin_splitting_meV": 0, "conduction_spin_splitting_coefficient_α_eV_Å": 0}, "ground_state": {"method": "r²SCAN+rVV10", "program": "dft", "energy_above_hull_meV_per_atom": 21, "magnetic_order": "none"}, "notes_on_the_results": {"notes": ["Without the coupling, neither edge is a threefold level that lies clear of the other bands, so no split-off energy is given."]}, "run_times": {"this_property": ["r²SCAN single point, 2 runs (12 atoms): 14 s (32 k-points) and 27 s (96 k-points) on 4 vCPUs (Intel Xeon).", "r²SCAN single point with band energies, 2 runs (12 atoms, 32 k-points): 31 s (bands at 8 k-points) and 47 s (bands at 30 k-points) on 4 vCPUs (Intel Xeon).", "r²SCAN+SOC single point with band energies (12 atoms, 32 k-points, with a search for the band edges over many further k-points): 28 s on 16 vCPUs (Intel Xeon).", "Together these used 15 vCPU-minutes."]}}